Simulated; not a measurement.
{"formula": "Co5Ir2", "space_group": "C2/m", "property": "magnetic ground state among collinear orders", "method": {"name": "r²SCAN", "program": "dft", "known_error": "On metals of V to Ni other than oxides and halides in our tests, it told rightly whether a magnet has a net moment or is an antiferromagnet in 82 of 96, made strong magnets' net moments 14% too large on average, and gave moments to 13 of 22 that have no magnetic order. Its competing phases and elements may have used one too. Put on one zero, their energies agreed within 0.13 meV per atom in nine of ten, but about one magnetic run in fifty ended in another state."}, "notes": ["The moments are spins alone, and a site's is that within a sphere whose radius is about 0.4 of its atom's shortest bond.", "A label such as Co1 counts that element's sites, in the structure's order.", "The values with spin–orbit coupling rest on a further run, with no atom moved and the spins started along c. All the others leave it out.", "Moments that are too large can reverse the polarisation's sign, as they do in iron.", "r²SCAN puts the magnetic metals Cr, Fe and Co too low in energy beside many of their compounds, so one that has been made can seem unstable, most of all where that element is among its competing phases.", "In our tests r²SCAN made most magnetic metals' net moments too large, a few by over half. A weak moment can be several times too large, and even a large one may not be real.", "The magnetic orders were compared without spin–orbit coupling, which is strong on Ir, and can change which is lowest."], "caution": "Some of these results are doubtful; see the notes after them.", "values": {"magnetic_order": "ferromagnetic", "kind_of_order_is_decided_in_this_method": true, "net_moment_μB_per_formula_unit": 11.61, "magnetisation_T": 1.59, "site_moments_μB": {"Co1": 2.06, "Co2": 2.09, "Co3": 2.09, "Ir": 0.85}, "spin_polarisation_at_fermi_level_percent": -65, "with_spin_orbit": {"sizes_of_spin_moments_μB": {"Co": 2.06, "Ir": 0.8}, "net_spin_moment_μB_per_formula_unit": 11.43}, "without_it_on_the_same_k_points": {"sizes_of_spin_moments_μB": {"Co": 2.08, "Ir": 0.83}, "net_spin_moment_μB_per_formula_unit": 11.55}, "list_of_orders": [{"order": "parallel spins", "energy_meV_per_magnetic_atom": 0}, {"order": "spins opposed in none of the Co3–Ir pairs at 2.56 Å, none of the Co2–Ir pairs at 2.56 Å, all of the Co2–Co2 pairs at 2.57 Å, none of the Co1–Ir pairs at 2.57 Å and none of the Co3–Co3 pairs at 2.57 Å (0.6 μB on Ir)", "energy_meV_per_magnetic_atom": 115}, {"order": "spins opposed in none of the Co3–Ir pairs at 2.56 Å, none of the Co2–Ir pairs at 2.56 Å, none of the Co2–Co2 pairs at 2.57 Å, all of the Co1–Ir pairs at 2.57 Å and none of the Co3–Co3 pairs at 2.57 Å (0.6 μB on Ir)", "energy_meV_per_magnetic_atom": 133}]}, "structure": {"cell": {"a": 8.148, "b": 3.639, "c": 5.798, "beta": 98.09}, "sites": [["Co", "2a", 0, 0, 0], ["Co", "4i", 0.1444, 0, 0.4261], ["Co", "4i", 0.2852, 0, 0.8583], ["Ir", "4i", 0.4267, 0, 0.2807]], "relaxed_in": "r²SCAN", "starting_structure": "a calculated one from the Alexandria database"}, "ground_state": {"method": "r²SCAN", "program": "dft", "energy_above_hull_meV_per_atom": 36}, "notes_on_the_results": {"notes": ["By their coarse meshes of k-points, the list's energies can be several meV off.", "The polarisation is averaged over about 0.1 eV, and is negative since it favours the minority spin.", "This is the lowest state found from 38 collinear starts. The list's distances and energies, per Co, are from rougher runs with fewer k-points, on the structure relaxed from parallel spins. With the two compared states relaxed and with the full k-points, the best other state lies 102 meV per Co higher. The list leaves out further states, from +136 up."]}}